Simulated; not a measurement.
{"formula": "Ni5Nb(PO4)6", "space_group": "R3", "property": "orbital make-up of the electronic states", "method": {"name": "r²SCAN+U (U = 2.4 eV on Ni), with Löwdin's projections of the states", "program": "our DFT code", "known_error": "In our tests on eleven compounds of Cr to Ni, VASP's U, which acts on other orbitals than our DFT code's, gave the d states 1 to 9 points more of the valence edge, in one made the lowest empty state another band's, and moved the d states' centre up by up to 0.4 eV and the anion's p down by up to 0.6 in the five where those were compared, while another choice of orbitals often changes a share by 10 to 60% of itself."}, "notes": ["Our DFT code projects the states on free atoms' orbitals, made orthogonal by Löwdin's method, and our own script averages over energy, so counts and shares are approximate.", "A shell's centre is the mean energy of the middle 80% of its filled states, over all its element's atoms, and its marks are the means around their 10% and 90% points. Its count includes its share of the bonds, so a formally empty shell has one too.", "What a shell has below the lowest energy that is counted, as in the 2s bands of N, O and F, is left out, so its count can be short.", "Energies are from the valence-band top, and states are counted down to −12 eV. A shell may have gaps between its marks, so its centre is a mean and needn't be a level. Weight in a distant band can pull a mark far out, and the centre too.", "The U lowers the filled states of the shell that it acts on and raises the empty ones, so these figures depend on its size.", "The shares of the highest filled and the lowest empty state are means over any states that are degenerate with them. Those within 0.3 eV can differ, since a flatter band nearby can outweigh that state.", "The rest of the states lies in shells that aren't named, such as most elements' outer s, or in no orbital, as between the atoms. Most metals' empty p shells aren't projected on, so their neighbours' counts and shares take in part of that weight.", "The remaining notes are on the crystal's structure and ground state.", "In our tests on oxides of divalent Mn or Ni, the gap in r²SCAN with a U was mostly too narrow, by up to 1.8 eV.", "r²SCAN+U can choose the wrong magnetic order, or give one to a crystal that really has none."], "caution": "The crystal's structure or ground state is in some doubt; see the notes after the results.", "structure": {"cell": {"a": 8.572, "c": 20.43}, "sites": [["Ni", "3a", 0, 0, 0], ["Ni", "3a", 0, 0, 0.1373], ["Ni", "3a", 0, 0, 0.3596], ["Ni", "3a", 0, 0, 0.4988], ["Ni", "3a", 0, 0, 0.6387], ["Nb", "3a", 0, 0, 0.8544], ["P", "9b", 0.0065, 0.7068, 0.2464], ["P", "9b", 0.0334, 0.3636, 0.4116], ["O", "9b", -0.0013, 0.8256, 0.5705], ["O", "9b", 0.0093, 0.1938, 0.8058], ["O", "9b", 0.0208, 0.837, 0.9228], ["O", "9b", 0.0215, 0.8143, 0.3081], ["O", "9b", 0.1453, 0.679, 0.8541], ["O", "9b", 0.1584, 0.4454, 0.3529], ["O", "9b", 0.1587, 0.4886, 0.0939], ["O", "9b", 0.1762, 0.4725, 0.7342]], "relaxed_in": "r²SCAN+U (U = 2.4 eV on Ni)", "starting_structure": "a calculated one from the Alexandria database"}, "values": {"filled_shells": {"Ni 3d": {"electrons_per_atom": 8.1, "centre_eV": -2.58, "lower_mark_eV": -5.4, "upper_mark_eV": -0.8}, "Nb 4d": {"electrons_per_atom": 2.5, "centre_eV": -5.1, "lower_mark_eV": -8.7, "upper_mark_eV": -1.7}, "P 3p": {"electrons_per_atom": 1.0, "centre_eV": -5.24, "lower_mark_eV": -7.0, "upper_mark_eV": -2.1}, "O 2p": {"electrons_per_atom": 5.0, "centre_eV": -3.15, "lower_mark_eV": -6.9, "upper_mark_eV": -0.6}}, "shares_within_0.3_eV_of_the_valence_band_top_percent": {"O 2p": 77, "Ni 3d": 21, "P 3p": 1, "the rest": 2}, "shares_within_0.3_eV_of_the_conduction_band_bottom_percent": {"O 2p": 85, "Ni 3d": 11, "P 3p": 1, "the rest": 2}, "shares_of_the_highest_filled_state_percent": {"O 2p": 73, "Ni 3d": 24, "P 3p": 1, "the rest": 2}, "shares_of_the_lowest_empty_state_percent": {"O 2p": 87, "Ni 3d": 9, "P 3p": 1, "the rest": 3}}, "ground_state": {"method": "r²SCAN+U", "program": "our DFT code", "energy_above_hull_meV_per_atom": 116, "magnetic_order": "antiferromagnetic"}, "notes_on_the_results": {"notes": ["The remaining notes are on the crystal's structure and ground state.", "The electrons with a U may settle in several states, and this is the lowest that a search found in this cell."]}, "run_times": {"this_property": ["Our DFT code, r²SCAN+U single point with density of states (72 atoms, 4×4×4 k-mesh, 8×8×8 k-mesh for the density of states, spin-polarised): 15 min on 16 vCPUs (AMD EPYC)."]}}